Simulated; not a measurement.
{"formula": "Sc2Co", "space_group": "I4/mcm", "property": "altermagnetism and spin splitting", "method": {"name": "r²SCAN", "program": "dft", "known_error": "Its classing of a given order agreed with a second analysis for all 137 antiferromagnets in our tests, so it is as sure as the calculated order and structure."}, "notes": ["The remaining notes are on the crystal's structure and ground state.", "r²SCAN puts the magnetic metals Cr, Fe and Co too low in energy beside many of their compounds, so one that has been made can seem unstable, most of all where that element is among its competing phases.", "r²SCAN can give a metal moments that are too large, or that the real one lacks, and can choose the wrong order."], "caution": "The crystal's structure or ground state is in some doubt; see the notes after the results.", "structure": {"cell": {"a": 6.324, "c": 5.623}, "sites": [["Sc", "8h", 0.1799, 0.6799, 0], ["Co", "4a", 0, 0, 0.25]], "relaxed_in": "r²SCAN", "starting_structure": "a measured one from the Crystallography Open Database"}, "values": {"is_altermagnet": false, "largest_spin_moment_within_a_sphere_μB": 0.87}, "ground_state": {"method": "r²SCAN", "program": "dft", "energy_above_hull_meV_per_atom": 63, "magnetic_order": "antiferromagnetic"}, "notes_on_the_results": {"notes": ["In the calculated order, spins are opposed in all of the Co–Co pairs at 2.81 Å. The real crystal's pattern can be another.", "It isn't an altermagnet, since a translation takes one spin's atoms to the other's, which makes the two spins' bands the same at every k-point. None of the orders that were searched is one.", "The remaining notes are on the crystal's structure and ground state.", "Learned potentials relaxed some other structures of this formula and put them higher, and DFT didn't calculate them, so one may still be lower."]}}